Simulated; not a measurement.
{"formula": "Sc2PtSi2", "space_group": "Immm", "property": "relaxed structure and formation energy", "method": {"name": "r²SCAN", "program": "dft", "known_error": "On alloys and other crystals with few anions or none in our tests, it missed measured formation enthalpies by 0.05 eV per atom and volumes by 1.5% on average. Its competing phases and elements may have used any of our builds. Put on one zero, their energies agreed within 0.13 meV per atom in nine of ten, but about one magnetic run in fifty ended in another state."}, "notes": ["A learned potential took the relaxation's first steps, and DFT finished it. No distortion of lower symmetry was looked for, except any that an order of spins or orbitals brings, so the crystal may be unstable against one.", "The values with spin–orbit coupling rest on a further run, with no atom moved. All the others leave it out.", "The hull is built from a list of measured and predicted phases of these elements, in the same method. Most of those were relaxed by a learned potential and then loosely by DFT, which in a few left the potential's cell as it was.", "In our tests the cohesive energies of 22 transition metals missed by 0.4 eV per atom on average, and a compound carries its elements' errors in proportion.", "The states at the Fermi level are averaged over about 0.1 eV.", "The formation energy is relative to hcp Sc (ferromagnetic in r²SCAN, unlike the real metal; the moments lower that metal by about 40 meV per Sc atom), fcc Pt and diamond Si."], "values": {"formation_energy_eV_per_atom": -1.04, "energy_above_hull_meV_per_atom": 81, "cohesive_energy_eV_per_atom": 5.65, "band_gap_eV": 0.0, "states_at_fermi_level_per_eV_per_atom": 0.61, "unenhanced_sommerfeld_coefficient_mJ_per_K2_per_mol_of_atoms": 1.44, "density_g_per_cm3": 6.64, "volume_Å3_per_atom": 17.06, "magnetic_order": "none", "formation_energy_with_spin_orbit_eV_per_atom": -1.037, "band_gap_with_spin_orbit_eV": 0.0, "states_at_fermi_level_with_spin_orbit_per_eV_per_atom": 0.61, "dimensions_of_bonding": 3, "is_polar": false, "nearest_neighbours_Å": {"Si–Si": 2.39, "Pt–Si": 2.42, "Sc–Si": 2.84}, "neighbours": {"Sc": "6 Si (2 at 2.84 and 4 at 2.85 Å), 4 Pt (2 at 3.10 and 2 at 3.17 Å) and 5 Sc (4 at 3.36 and 1 at 3.44 Å)", "Pt": "4 Si at 2.42 Å and 8 Sc (4 at 3.10 and 4 at 3.17 Å) [icosahedron]", "Si": "1 Si at 2.39 Å, 2 Pt at 2.42 Å and 6 Sc (2 at 2.84 and 4 at 2.85 Å)"}, "shortest_distances_of_other_pairs_Å": {"Pt–Pt": 3.87}, "lowest_mixture_of_other_formulas": [{"formula": "Sc3PtSi3", "space_group": "Pnma", "share_of_atoms": 0.7, "formation_energy_eV_per_atom": -1.056, "structure_is_from": "the Materials Project"}, {"formula": "ScPtSi", "space_group": "Pnma", "share_of_atoms": 0.3, "formation_energy_eV_per_atom": -1.272, "structure_is_from": "the Materials Project"}], "energy_above_that_mixture_meV_per_atom": 81}, "structure": {"cell": {"a": 3.867, "b": 5.314, "c": 8.303}, "sites": [["Sc", "4i", 0, 0, 0.2925], ["Pt", "2b", 0, 0.5, 0.5], ["Si", "4g", 0, 0.2753, 0]], "relaxed_in": "r²SCAN", "before_relaxation": {"source": "a calculated one from the Alexandria database", "space_group": "Immm", "cell": {"a": 3.878, "b": 5.341, "c": 8.309}, "sites": [["Sc", "4i", 0, 0, 0.2919], ["Pt", "2b", 0, 0.5, 0.5], ["Si", "4g", 0, 0.2766, 0]]}}, "notes_on_the_results": {"notes": ["Another structure of this formula, one from OQMD in space group P4/mbm, lies 80 meV per atom below the crystal. That structure has a formation energy of −1.120 eV per atom and 16.7 Å³ per atom, and is listed with 10 atoms in its primitive cell. On its own mesh of k-points, that structure's gap is zero in r²SCAN.", "No lower state came from starting with parallel or opposed spins."]}, "run_times": {"relaxation_and_ground_state": ["The learned potential PET-MAD, first guess at the structure, which DFT may not use (5 atoms): 15 s on 4 vCPUs (AMD EPYC).", "r²SCAN single point, 10 runs: from 8 s (5 atoms, 128 k-points, spin-polarised) to 31 s (10 atoms, 216 k-points, spin-polarised, light settings) on 4 vCPUs (Intel Xeon), summing to 2.8 min.", "r²SCAN single point, 2 runs (10 atoms, spin-polarised, light settings): 6 s (288 k-points) and 7 s (216 k-points) on 16 vCPUs.", "r²SCAN relaxation (5 atoms, 576 k-points, 6 steps): 19 s on 4 vCPUs (Intel Xeon).", "r²SCAN relaxation (5 atoms, 1,080 k-points, 3 steps): 10 s on 16 vCPUs (Intel Xeon).", "r²SCAN single point with band energies (5 atoms, 576 k-points, bands at 408 k-points): 22 s on 4 vCPUs (Intel Xeon).", "r²SCAN single point with density of states (5 atoms, 288 k-points, 2,304-point k-mesh for the density of states): 13 s on 4 vCPUs (Intel Xeon).", "r²SCAN+SOC single point with density of states (5 atoms, 288 k-points, 2,304-point k-mesh for the density of states): 8 s on 16 vCPUs (AMD EPYC).", "Together these used 24 vCPU-minutes."]}}